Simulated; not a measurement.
{"formula": "RhSnS", "space_group": "P2_1/c", "property": "lattice thermal conductivity", "of": {"temperature_K": 600}, "method": {"name": "the phonons' Boltzmann equation with three-phonon, four-phonon and isotope scattering, and wave-like tunnelling between branches, on forces from r²SCAN", "program": "The DFT code, phono3py 4.13 and FourPhonon 1.3, with our own scripts for the force constants", "known_error": "In our test of r²SCAN near 300 K on 44 crystals that are bonded in three dimensions, it lay typically 13% above single crystals' measured values and 50% above polycrystals', and one in ten was off by a factor of 2."}, "notes": ["The crystal is taken as perfectly ordered, and any mixing of its elements on one kind of site, as in a solid solution, would usually lower the conductivity, and greatly if their masses differ widely.", "The conductivity is a mean over directions, for the perfect lattice as it is at 0 K, whether or not that survives to this temperature.", "The force constants were fitted to the forces in 118 randomly displaced supercells, without the long-range forces of Born charges, for which the crystal's gap in r²SCAN is too narrow.", "The strongest bonds set the cubic forces' share, which says little of a loosely held atom.", "The carriers' medians are weighted by the heat that each mode carries, and that of the free path needn't be the product of the other two. These medians follow whichever modes still carry the heat, so more scattering can raise them.", "Branches are counted from the lowest at each wavevector.", "The phonons' mesh has 729 wavevectors, and a listed mode's share of the heat is that of all its equivalent wavevectors together. The modes nearest Γ also stand for the longer waves that the mesh misses, so their shares, and those of the lowest frequencies, depend on the mesh.", "Tunnelling between branches is in the conductivity, and is left out of the shares of the heat and of the medians.", "Wavevectors q are in the reciprocal axes of the conventional cell.", "The values leave out spin–orbit coupling."], "caution": "The crystal's structure or ground state is in some doubt; see the notes after the results.", "values": {"conductivity_W_per_m_K": 6.7, "conductivity_by_axis_W_per_m_K": {"a": 6.9, "b": 6.5, "c": 6.9}, "principal_conductivities_W_per_m_K": [6.5, 6.5, 7.1], "isotopically_pure_conductivity_W_per_m_K": 6.8, "conductivity_in_100_nm_grains_W_per_m_K": 3.9, "conductivity_by_axis_within_one_100_nm_grain_W_per_m_K": {"a": 3.9, "b": 4.0, "c": 3.9}, "frequency_below_which_heat_is_carried_in_100_nm_grains_cm-1": {"50%": 69, "90%": 125}, "percent_of_heat_by_the_lowest_three_branches_in_100_nm_grains": 77, "lattice_thermal_diffusivity_mm2_per_s": 3.1, "isochoric_heat_capacity_MJ_per_m3_K": 2.16, "heat_carriers": {"median_free_path_nm": 59, "median_speed_km_per_s": 2.8, "median_lifetime_ps": 18, "percent_of_heat_capacity_that_carries_half_the_heat": 0.82}, "frequency_below_which_heat_is_carried_cm-1": {"50%": 55, "90%": 108}, "percent_of_heat_by_frequency_cm-1": {"0 to 20": 7, "20 to 40": 26, "40 to 60": 20, "60 to 80": 25, "80 to 100": 10, "100 to 120": 4, "120 to 140": 3, "over 140": 4}, "percent_of_heat_by_branch": {"1": 36, "2": 24, "3": 26, "4": 2, "5": 2, "6": 1, "7 to 36": 9}, "modes_that_carry_the_most_heat": [{"branch": 3, "at": "q = (1/9, 0, −1/9)", "equivalent_wavevectors": 2, "frequency_cm-1": 36, "speed_km_per_s": 4.9, "lifetime_ps": 90, "percent_of_heat": 3.1}, {"branch": 3, "at": "q = (0, 0, 1/9)", "equivalent_wavevectors": 2, "frequency_cm-1": 35, "speed_km_per_s": 5.4, "lifetime_ps": 48, "percent_of_heat": 1.9}, {"branch": 3, "at": "q = (0, 1/9, 0)", "equivalent_wavevectors": 2, "frequency_cm-1": 34, "speed_km_per_s": 5.6, "lifetime_ps": 44, "percent_of_heat": 1.9}, {"branch": 3, "at": "q = (1/9, 0, 0)", "equivalent_wavevectors": 2, "frequency_cm-1": 36, "speed_km_per_s": 5.5, "lifetime_ps": 43, "percent_of_heat": 1.9}, {"branch": 1, "at": "q = (0, 0, 1/9)", "equivalent_wavevectors": 2, "frequency_cm-1": 18, "speed_km_per_s": 3.1, "lifetime_ps": 140, "percent_of_heat": 1.8}, {"branch": 1, "at": "q = (1/9, 0, 0)", "equivalent_wavevectors": 2, "frequency_cm-1": 17, "speed_km_per_s": 2.7, "lifetime_ps": 160, "percent_of_heat": 1.7}, {"branch": 1, "at": "q = (1/9, 1/9, −1/9)", "equivalent_wavevectors": 4, "frequency_cm-1": 27, "speed_km_per_s": 2.9, "lifetime_ps": 86, "percent_of_heat": 1.7}, {"branch": 1, "at": "q = (0, 1/9, 0)", "equivalent_wavevectors": 2, "frequency_cm-1": 16, "speed_km_per_s": 2.8, "lifetime_ps": 160, "percent_of_heat": 1.7}], "heat_capacity_weighted_anharmonic_linewidth_percent_of_frequency": 1.5, "cubic_forces_at_classical_thermal_displacements_percent_of_harmonic": 22, "four_phonon_percent_of_heat_carrying_phonons_scattering": 5, "tunnelling_percent_of_conductivity": 2}, "structure": {"cell": {"a": 6.234, "b": 6.208, "c": 6.264, "beta": 111.93}, "sites": [["Rh", "4e", 0.2024, 0.0128, 0.1945], ["Sn", "4e", 0.3516, 0.6319, 0.1272], ["S", "4e", 0.1499, 0.1313, 0.8186]], "relaxed_in": "r²SCAN", "starting_structure": "a calculated one from the Alexandria database"}, "ground_state": {"method": "r²SCAN", "program": "dft", "energy_above_hull_meV_per_atom": 0, "magnetic_order": "none"}, "notes_on_the_results": {"notes": ["The direction of the lowest principal value lies along b.", "The conductivity would be 6% higher without four-phonon scattering, and 1% lower in the relaxation-time approximation.", "Our own correction for the longest sound waves, which phono3py's mesh samples poorly, gives 13% of the conductivity.", "The grains' walls are taken to scatter every phonon. The conductivity in grains includes 0.13 W/(m K) of tunnelling, which was calculated again with the walls' scattering added to the modes' widths. The values by axis within one grain include tunnelling.", "By the fitted force constants, the lowest optical mode at Γ is 89 cm⁻¹, with 81% of its kinetic energy on Sn and 12% on Rh; and the lowest mode of the waves that double the cell, at q = (1/2, 0, 0), is 61 cm⁻¹, moving the atoms mostly along c, with 46% of its kinetic energy on Sn, 39% on Rh and 15% on S. A mode can be low because its atoms are heavy, so these shares needn't show which atom is held most loosely.", "A separate calculation of its harmonic spectrum, by frozen waves, found no imaginary mode at its own wavevectors.", "The remaining notes are on the crystal's structure and ground state.", "In r²SCAN, a gap as narrow as this crystal's is often half the real one, or less."]}, "run_times": {"this_property": ["Drawing of randomly displaced supercells: 2 s on 4 vCPUs (Intel Xeon).", "r²SCAN single point, 122 runs: from 8 s (36 atoms, 3×3×3 k-mesh) to 2.2 min (60 atoms, 18 k-points) on 16 vCPUs, summing to 70 min.", "phono3py and FourPhonon, phonon Boltzmann transport with three-phonon scattering and randomly sampled four-phonon processes, after a fit of force constants to given forces (12 atoms, 729 three-phonon q-points): 5.3 min on 16 vCPUs (AMD EPYC).", "Together these used 20 vCPU-hours."]}}